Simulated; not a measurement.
{"title": "Selective deposition: HfCp(NMe₂)₃ [(cyclopentadienyl)tris(dimethylamido)hafnium] on a layer of the inhibitor PhSH [benzenethiol] on bare Ru(0001)", "layer": {"each_molecule_binds_by": "PhSH → C₆H₅S* + ½ H₂", "molecules_in_the_full_cell": 3, "molecules_per_nm2": 1.9, "note": "The layer is taken as given here, whether or not it would form and last at a process's temperature."}, "notation": "A star marks what is bound to the surface, and an inhibitor's group is written as its formula in square brackets.", "series": [{"series": "Selective deposition: HfCp(NMe₂)₃ [(cyclopentadienyl)tris(dimethylamido)hafnium] on a layer of PhSH [benzenethiol] on each surface", "what_changes": "the surface"}, {"series": "Selective deposition: each precursor on a layer of PhSH [benzenethiol] on bare Ru(0001)", "what_changes": "the precursor"}, {"series": "Selective deposition: HfCp(NMe₂)₃ [(cyclopentadienyl)tris(dimethylamido)hafnium] on a layer of each inhibitor on bare Ru(0001)", "what_changes": "the inhibitor"}], "method": {"slab": "The slab was cut from the bulk crystal, with 4 atomic layers. The lowest 2 are held at the bulk's places. Its pattern was then repeated in a wider cell. Learned potentials proposed the layer's packing. For this record DFT relaxed all but the 50 held atoms of the slab's 136 (Ru₁₀₀C₁₈H₁₅S₃), in a periodic cell of 13.49 by 13.49 Å at 120° (1.57 nm²) that is 30 Å high. Those atoms and that height are the full layer's.", "dft": "Plane-wave PAW DFT, with a cutoff of 510 eV (around which the plane waves fade out), a 2×2 mesh of k-points shifted from Γ by 0.5 and 0.5 of a step, Gaussian smearing of 0.2 eV and a dipole correction. Each gas is one molecule in a box, at the same cutoff. Structures were converged on r²SCAN+rVV10's own forces, to 0.05 eV/Å, or at worst 0.1, unless a doubt says otherwise, by our optimiser, in which a learned potential only chooses the next point. Each energy is then a single point with a search for lower electronic states, magnetic ones included. The values in optB88-vdW and rev-vdW-DF2 are such single points on r²SCAN+rVV10's structures, and not those methods' own minima or saddles.", "search": "The structures were proposed by the potential PET-MAD (PET-MAD-S 1.6, learned from r²SCAN without spin), with D3(BJ) added. For binding, the whole precursor was dropped on the layer from up to 32 starts, and the lowest were briefly annealed with the layer. A reaction's own start counts as bound too, unless the potential's way in to it has a hump that would hinder it. A lower start behind such a hump is noted, or listed as a reaction if it binds by over 1.8 eV. Each search's energies count from the lowest, in DFT, of a few forms of the layer alone, among them any lower one that it had itself made. These reactions were searched, unless a note says otherwise: the sort that is fastest on the clean face and up to two others, at the roomiest places that the layer leaves, and the likeliest of a few sorts of attack on the inhibitor. For each, the precursor was lowered into the layer from up to 32 starts, held with its bonds half made, and annealed. The lowest structures were climbed to saddles, or scanned along those bonds. Where the top was low, the precursor was also drawn back out by stages, to look for a higher point on its way in. DFT then converged the best path's top and its products, but didn't follow the path between them. A saddle has a negative curvature in DFT along the reacting bonds, and may have soft unstable motions besides. Where none was reached, the top is a structure that springs held, without the springs' energy, which can lie above or below the true saddle. Where the way in has a top too, the values are for the one whose free energy at 500 K is estimated to be higher, and each rate takes whichever is higher by its own method and temperature. A second learned potential also annealed some of the best structures, and its structure is used where DFT found that clearly lower. A lower pose or path, or another reaction altogether, may exist.", "states": "All of these are r²SCAN+rVV10's, unless a key names another method. An atom's number is its place in the cell, and a bonded neighbour is any atom within about 1.3 times the sum of the covalent radii, which at a saddle can be a mere contact. Energies count from the surface before the step, with any arriving gas far away. The dipole is the whole cell's, and is positive where its positive end is on top. The room above a site is the mean distance to the inhibitors' nearest heavy atom from points 1.5, 3 and 4.5 Å above it, each counted up to 6 Å. Positions are those of the precursor and the atoms that hold it, with the vacuum along +z.", "rates": "Rates are by transition-state theory, from each named method's energies on r²SCAN+rVV10's structures, with a value for each temperature. The spread is the range of the methods' logarithms. rev-vdW-DF2 and optB88-vdW are close kin, so their agreement shows little. Gases are ideal, with their translation, rigid rotation, symmetry number and spin. Estimated vibrations come from a rule of ours, which turns a gas's rigid motions into soft vibrations and is fitted to calculated ones, so their prefactors are only typical ones. On 919 calculated states, most of them outside that fit, it misses the free energy's thermal part by 12% on average (about 13-fold in a rate at 280 °C), and by far more with bulky ligands, so it's shifted to match a like calculated state where there is one. For a bulky precursor that is bonded or reacting on an insulator's layer, that shift instead comes from fits of ours to how tightly its structure is held, made on about 4,000 calculated states. With each face left out in turn, they miss those states' thermal part by 5% on average (about threefold in a rate at 250 °C). They're less sure in the most crowded states, and at a top that is no saddle. On a conductor's layer the same fits are used, and are less sure, since they were made on insulators. They're corrected there by half of their mean miss on the clean face, for that precursor or else for others. Every site is taken to cover 0.2 nm², to match the calculated one, to ignore its neighbours and to trap each molecule that strikes it while it's empty. Desorption follows from that by detailed balance. “At once” marks a constant over kT/h, about 10¹³ s⁻¹, where this theory fails and no spread is given. A reaction's rate is how fast an unreacted site is converted for good, if that were its only reaction. A product can fall back until its by-product leaves, or until a further step uses it up, which is assumed to take a second. Only the time that a site spends unreacted is counted, so a rate can exceed that step's. An H atom that splits off an arriving molecule on a metal is assumed not to return. The rate includes the wait for a molecule, so it can't exceed the collisions, and methods that all reach that limit may still differ on the barrier. Tunnelling, other conformers and a weakly bound molecule's free gliding are left out, so the spread isn't the whole error. These are single steps on an ideal face, and not rates of growth."}, "known_errors": ["This method's transition states missed our check against measurements: r²SCAN+rVV10 put 18 of 19, mostly of small molecules on silicon and metals, lower against the gas than experiments do, and was off by 0.38 eV on average (76% of their mean size, or 3.7 decades in a rate at 250 °C), and rev-vdW-DF2 by 0.30 eV (59%). A second check judged r²SCAN+rVV10's mean errors by pass marks that we fixed beforehand. Its measurements are mostly of small molecules, and its desorptions mostly of weakly bound ones, near 200 K. The 55 free-energy barriers to desorption from metals were 22% off, mostly too high, which passes, but is no better than guessing one value for all (rev-vdW-DF2 was 30% off, mostly too low, and misses). Without Au and Ag r²SCAN+rVV10's error is 32%, which would miss. The 31 on bare oxides and graphite were 18% off, which passes (rev-vdW-DF2 was 29% off, and misses). The 20 prefactors of desorption were 1.5 decades off, mostly too high, which only just passes, but is no better than guessing one value for all. The 16 free-energy barriers to a first reaction on metals were 26% off, mostly too low, which misses (rev-vdW-DF2 was 26% off, mostly too low, and misses). The 14 free-energy barriers to a layer's decomposition on metals were 51% off, mostly too high, which misses, and is no better than guessing one value for all (rev-vdW-DF2 was 50% off, and misses). The worst was four times too high, in a perfect layer that left its fragments no free site, and 3 more layers gave no value. The 10 chances that a precursor reacts at a collision were 4.2 decades off, too high in 8, which misses, and is no better than guessing one value for all (rev-vdW-DF2 was 4.0 decades off, too high in 8, and misses). About half of those references are our estimates from the dose that saturates a face, whereas the calculation is for its best site. The 12 chances that H₂ or CH₄ reacts at a collision with a metal were 1.6 decades off, too high in 12, which passes (rev-vdW-DF2 was 1.0 decades off, too high in 10, and passes). The 43 full layers' densities were 27% off, which misses. On metals the outcome was right for 42 of 43 molecules that react on heating, and 18 of 27 that leave whole, which misses. Another 5 of its slowest cases hadn't ended. No rate was checked for a precursor of Mo, Ru or Hf, on a native oxide, or for any precursor on a layer.", "The layer is one packing in a small periodic cell, on an ideal slab, and a missing molecule repeats in every cell. A real layer has a range of gaps, and boundaries and dirt, and can spread aside to make room. A co-reactant can also change it, as by hydrolysing a silane's remaining ligands. So these numbers don't say whether a real film grows. No barrier in a layer has been checked against a measurement.", "Forty cases on layers were searched again, from another seed and with twice the effort. In r²SCAN+rVV10, 76 bound states moved by 0.06 eV on average (5% of the binding), and three were lower by 0.2 to 0.9 eV. 126 reactions' tops moved by 0.15 eV (13% of their mean distance from the gas's level): 12 were lower by 0.2 to 1.3 eV, and 14 higher by 0.2 to 1.0. So the fastest rate at 250 °C moved over a hundredfold on 17 of 75 faces. Both searches share their potentials and their rules for sites, and can miss the same path.", "Outside the rates, energies are electronic ones, extrapolated to no smearing, with no zero-point, thermal or entropy terms and no spin–orbit coupling. They hold for this slab and coverage, and the slab's size wasn't varied for this case.", "These are calculated steps on ideal slabs, and no forecast of whether or where a film grows, even where the methods agree. A rule that we built on such steps called 22 of 50 published cases of selective deposition rightly (44%), where always saying “no selectivity” gets 25."], "on_the_full_layer": {"the_layer_alone": {"room_above_the_roomiest_site_Å": 3.3, "work_function_eV": 3.79, "dipole_e_Å": 1.16}, "binding": {"value": {"quantity": "adsorption energy of the whole precursor, which is negative where it binds", "eV": {"r²SCAN+rVV10": -0.92, "optB88-vdW": -1.03, "rev-vdW-DF2": -0.77}, "agreement": "The slab's 3 methods with dispersion agree on the sign, and span 0.26 eV, or 28% of r²SCAN+rVV10's value."}, "held_by": "no bond or hydrogen bond, going by distances", "shortest_distances_Å": {"its H to an inhibitor's H": 2.05}, "height_of_its_Hf_above_the_undisturbed_layer's_highest_heavy_atom_Å": 4.1, "bader_charge_of_the_bound_molecule_e": 0.0}, "reactions": [{"sort": "scission of one of its C–H bonds", "equation": "HfCp(NMe₂)₃ → C₁₁H₂₂HfN₃* + H*, by C–H scission", "outcome": "DFT converged a saddle, which in the learned potential leads from the whole precursor to the products.", "doubts": ["Some of these results are doubtful; see the notes after them."], "values": [{"quantity": "energy of the saddle, from the layer and the gas apart", "eV": {"r²SCAN+rVV10": 0.34, "optB88-vdW": 0.27, "rev-vdW-DF2": 0.52}, "agreement": "The slab's 3 methods with dispersion agree on the sign, and span 0.25 eV, or 74% of r²SCAN+rVV10's value."}, {"quantity": "barrier, from the bound precursor to the saddle", "eV": {"r²SCAN+rVV10": 1.26, "optB88-vdW": 1.29, "rev-vdW-DF2": 1.29}, "agreement": "The slab's 3 methods with dispersion span 0.03 eV, or 2% of r²SCAN+rVV10's value."}, {"quantity": "that top less the same reaction's on the clean face, each from its own reactants apart, in its own cell and at its own best site, which needn't be the same one", "eV": {"r²SCAN+rVV10": 3.39, "optB88-vdW": 2.44, "rev-vdW-DF2": 2.86}, "agreement": "The slab's 3 methods with dispersion agree on the sign, and span 0.95 eV, or 28% of r²SCAN+rVV10's value."}, {"quantity": "reaction energy with all the products on the surface, from the layer and the gas apart", "eV": {"r²SCAN+rVV10": -0.35, "optB88-vdW": -0.35, "rev-vdW-DF2": -0.09}, "agreement": "The slab's 3 methods with dispersion agree on the sign, and span 0.26 eV, or 74% of r²SCAN+rVV10's value."}], "states": [{"state": "the reaction's top", "energy_eV": 0.34, "lengths_Å": {"C138–H143": 1.52, "H143–Ru95": 2.57, "C138–Ru99": 2.18}, "height_of_its_Hf_above_the_undisturbed_layer's_highest_heavy_atom_Å": 2.8, "bonded_neighbours_Å": {"Ru95": "S125 2.42, 9 Ru at 2.60 to 2.75", "Ru99": "H143 1.64, C138 2.18, 9 Ru at 2.65 to 2.76", "C138": "C139 1.43, C142 1.44, Ru99 2.18", "H143": "Ru99 1.64"}, "bader_charges_e": {"Ru95": 0.07, "Ru99": 0.08, "C138": -0.27, "H143": -0.01}, "work_function_eV": 3.55, "dipole_e_Å": 1.36}, {"state": "the products on the surface", "energy_eV": -0.35, "lengths_Å": {"C138–H143": 2.56, "H143–Ru95": 1.81, "C138–Ru99": 2.12}, "height_of_its_Hf_above_the_undisturbed_layer's_highest_heavy_atom_Å": 2.7, "bonded_neighbours_Å": {"Ru95": "H143 1.81, S125 2.42, 9 Ru at 2.60 to 2.80", "Ru99": "H143 1.84, C138 2.12, 9 Ru at 2.62 to 2.80", "C138": "C142 1.44, C139 1.44, Ru99 2.12", "H143": "Ru95 1.81, Ru99 1.84, Ru94 1.89"}, "bader_charges_e": {"Ru95": 0.12, "Ru99": 0.21, "C138": -0.29, "H143": -0.25}, "work_function_eV": 3.63, "dipole_e_Å": 1.29}], "positions_Å": {"the reaction's top": "Ru95 -2.73 7.78 12.37; Ru99 -1.39 10.17 12.48; Hf137 -0.80 10.13 17.26; C138 -1.73 10.64 14.58; C139 -2.76 10.24 15.49; C140 -2.88 11.20 16.53; C141 -1.86 12.17 16.34; C142 -1.13 11.80 15.18; H143 -1.35 9.33 13.89; H144 -3.40 9.38 15.38; H145 -3.62 11.20 17.32; H146 -1.68 13.03 16.96; H147 -0.30 12.37 14.78; C148 -0.28 7.37 18.34; N149 -0.73 8.08 17.15; C150 -1.15 7.14 16.15; H151 -1.06 6.70 18.72; H152 0.59 6.74 18.10; H153 0.01 8.06 19.13; H154 -1.49 7.62 15.24; H155 -0.32 6.45 15.88; H156 -1.97 6.50 16.51; C157 -0.81 11.05 20.28; N158 -1.40 10.31 19.19; C159 -2.63 9.66 19.59; H160 0.13 11.50 19.96; H161 -1.47 11.85 20.64; H162 -0.60 10.40 21.14; H163 -3.40 10.39 19.90; H164 -3.05 9.07 18.77; H165 -2.47 8.98 20.44; C166 1.55 12.21 17.47; N167 1.09 10.84 17.52; C168 2.18 9.95 17.87; H169 2.39 12.33 16.77; H170 0.75 12.89 17.17; H171 1.92 12.55 18.45; H172 1.86 8.91 17.84; H173 2.57 10.16 18.88; H174 3.02 10.06 17.16"}, "notes_on_the_results": {"doubts": ["The search moved inhibitors by up to 2.0 Å across the face, and the energies include that. No barrier to those moves was calculated, so the layer may block more than this shows."]}}, {"sort": "scission of its Hf–NMe₂ bond", "equation": "HfCp(NMe₂)₃ → Hf(C₅H₅)(NMe₂)₂* + NMe₂*", "outcome": "DFT converged a saddle, which in the learned potential leads from the whole precursor to the products.", "doubts": ["Some of these results are doubtful; see the notes after them."], "values": [{"quantity": "energy of the saddle, from the layer and the gas apart", "eV": {"r²SCAN+rVV10": 1.25, "optB88-vdW": 1.18, "rev-vdW-DF2": 1.46}, "agreement": "The slab's 3 methods with dispersion agree on the sign, and span 0.28 eV, or 22% of r²SCAN+rVV10's value."}, {"quantity": "barrier, from the bound precursor to the saddle", "eV": {"r²SCAN+rVV10": 2.17, "optB88-vdW": 2.21, "rev-vdW-DF2": 2.22}, "agreement": "The slab's 3 methods with dispersion span 0.05 eV, or 2% of r²SCAN+rVV10's value."}, {"quantity": "that top less the same reaction's on the clean face, each from its own reactants apart, in its own cell and at its own best site, which needn't be the same one", "eV": {"r²SCAN+rVV10": 3.74, "optB88-vdW": 2.89, "rev-vdW-DF2": 3.24}, "agreement": "The slab's 3 methods with dispersion agree on the sign, and span 0.85 eV, or 23% of r²SCAN+rVV10's value."}, {"quantity": "reaction energy with all the products on the surface, from the layer and the gas apart", "eV": {"r²SCAN+rVV10": 0.06, "optB88-vdW": 0.06, "rev-vdW-DF2": 0.34}, "agreement": "The slab's 3 methods with dispersion agree on the sign, and span 0.28 eV, about a value near zero."}], "states": [{"state": "the reaction's top", "energy_eV": 1.25, "lengths_Å": {"Hf137–N158": 3.36, "N158–Ru76": 2.13}, "height_of_its_Hf_above_the_undisturbed_layer's_highest_heavy_atom_Å": 2.5, "bonded_neighbours_Å": {"Ru76": "N158 2.13, S113 2.42, 9 Ru at 2.69 to 3.03", "Hf137": "N167 2.01, N149 2.05, C141 2.46, C140 2.46, C139 2.48, C138 2.48, C142 2.48, S113 2.68", "N158": "C159 1.42, C157 1.44, Ru76 2.13"}, "bader_charges_e": {"Ru76": 0.26, "Hf137": 2.27, "N158": -1.12}, "work_function_eV": 2.91, "dipole_e_Å": 1.92}, {"state": "the products on the surface", "energy_eV": 0.06, "lengths_Å": {"Hf137–N158": 4.94, "N158–Ru76": 2.19}, "height_of_its_Hf_above_the_undisturbed_layer's_highest_heavy_atom_Å": 2.7, "bonded_neighbours_Å": {"Ru76": "N158 2.19, 9 Ru at 2.55 to 2.74", "Hf137": "N167 2.03, N149 2.03, C138 2.46, C139 2.47, C142 2.48, C141 2.52, C140 2.53, S113 2.51", "N158": "C157 1.46, C159 1.47, Ru76 2.19, Ru81 2.22"}, "bader_charges_e": {"Ru76": 0.17, "Hf137": 2.27, "N158": -1.05}, "work_function_eV": 2.92, "dipole_e_Å": 1.91}], "notes_on_the_results": {"doubts": ["The search moved inhibitors by up to 2.1 Å across the face, and the energies include that. No barrier to those moves was calculated, so the layer may block more than this shows."]}}, {"sort": "an attack at the S that anchors the inhibitor, with a ligand going to the face's Ru", "equation": "[C₆H₅S]* + HfCp(NMe₂)₃ → NMe₂* + [C₆H₅S]Hf(C₅H₅)(NMe₂)₂*", "outcome": "DFT converged a saddle. On the way in between the inhibitors, the potential found no hump that lay above both its own top of the reaction and a level 1.1 eV under the gas.", "doubts": ["Some of these results are doubtful; see the notes after them."], "values": [{"quantity": "energy of the saddle, from the layer and the gas apart", "eV": {"r²SCAN+rVV10": 1.19, "optB88-vdW": 1.21, "rev-vdW-DF2": 1.49}, "agreement": "The slab's 3 methods with dispersion agree on the sign, and span 0.30 eV, or 25% of r²SCAN+rVV10's value."}, {"quantity": "barrier, from the bound precursor to the saddle", "eV": {"r²SCAN+rVV10": 2.11, "optB88-vdW": 2.23, "rev-vdW-DF2": 2.25}, "agreement": "The slab's 3 methods with dispersion span 0.14 eV, or 7% of r²SCAN+rVV10's value."}, {"quantity": "reaction energy with all the products on the surface, from the layer and the gas apart", "eV": {"r²SCAN+rVV10": -0.02, "optB88-vdW": 0.05, "rev-vdW-DF2": 0.31}, "agreement": "The slab's 3 methods with dispersion lie on both sides of zero, and span 0.33 eV."}], "states": [{"state": "the reaction's top", "energy_eV": 1.19, "lengths_Å": {"Hf137–S101": 2.71, "Hf137–N149": 2.63, "N149–Ru89": 2.62}, "height_of_its_Hf_above_the_undisturbed_layer's_highest_heavy_atom_Å": 2.3, "bonded_neighbours_Å": {"Ru89": "9 Ru at 2.62 to 2.72", "S101": "C102 1.81, Ru88 2.37, Ru92 2.49, Ru93 2.84, Hf137 2.71", "Hf137": "N167 2.04, N158 2.07, N149 2.63, C140 2.51, C139 2.52, C141 2.52, C142 2.52, C138 2.54, S101 2.71", "N149": "C150 1.43, C148 1.46, Hf137 2.63"}, "bader_charges_e": {"Ru89": 0.1, "S101": -0.4, "Hf137": 2.32, "N149": -1.14}, "work_function_eV": 3.32, "dipole_e_Å": 1.57}, {"state": "the products on the surface", "energy_eV": -0.02, "lengths_Å": {"Hf137–S101": 2.58, "Hf137–N149": 4.99, "N149–Ru89": 2.11}, "height_of_its_Hf_above_the_undisturbed_layer's_highest_heavy_atom_Å": 2.5, "bonded_neighbours_Å": {"Ru89": "N149 2.11, 9 Ru at 2.56 to 2.75", "S101": "C102 1.80, Ru88 2.41, Ru92 2.52, Hf137 2.58", "Hf137": "N158 2.01, N167 2.03, C141 2.47, C140 2.47, C142 2.50, C139 2.51, C138 2.54, S101 2.58", "N149": "C150 1.45, C148 1.46, Ru89 2.11, Ru85 2.44"}, "bader_charges_e": {"Ru89": 0.2, "S101": -0.51, "Hf137": 2.26, "N149": -1.06}, "work_function_eV": 2.81, "dipole_e_Å": 2.01}], "notes_on_the_results": {"doubts": ["Its saddle wasn't followed down to the reactants and the products."]}}], "rates": {"celsius": [150, 250, 350], "gas_pressure_Pa": 10, "log10_collisions_with_a_site_per_second": [4.1, 4.1, 4.0], "the_whole_molecule": {"vibrations": "estimated", "entropy_of_adsorption_J_per_mol_K_at_250_C_and_1_bar": -215, "desorption": {"log10_prefactor_per_second_at_250_C": 19.1, "arrhenius_activation_energy_eV_at_250_C": {"r²SCAN+rVV10": 0.8, "rev-vdW-DF2": 0.65, "optB88-vdW": 0.92}, "log10_rate_constant_per_second": {"r²SCAN+rVV10": [9.5, 11.4, 12.6], "rev-vdW-DF2": [11.3, 12.8, "at once"], "optB88-vdW": [8.2, 10.3, 11.7], "spread": [3.1, 2.5, null]}}, "log10_share_of_sites_taken_if_it_did_not_react": {"r²SCAN+rVV10": [-5.4, -7.3, -8.6], "rev-vdW-DF2": [-7.2, -8.8, -9.8], "optB88-vdW": [-4.1, -6.2, -7.6], "spread": [3.1, 2.6, 2.2]}}, "reactions": [{"equation": "HfCp(NMe₂)₃ → C₁₁H₂₂HfN₃* + H*, by C–H scission", "note": "By r²SCAN+rVV10 at 150 °C its H could return within a second, so its rate holds only if that H is carried off.", "vibrations": "estimated", "over_its_transition_state_from_the_bound_molecule": {"log10_prefactor_per_second_at_250_C": 12.1, "arrhenius_activation_energy_eV_at_250_C": {"r²SCAN+rVV10": 1.06, "rev-vdW-DF2": 1.1, "optB88-vdW": 1.1}, "log10_rate_constant_per_second": {"r²SCAN+rVV10": [-0.6, 1.8, 3.5], "rev-vdW-DF2": [-1.0, 1.5, 3.2], "optB88-vdW": [-1.0, 1.5, 3.2], "spread": [0.4, 0.3, 0.3]}}, "log10_reverse_rate_constant_per_second": {"r²SCAN+rVV10": [4.5, 6.2, 7.3], "rev-vdW-DF2": [5.4, 6.9, 7.9], "optB88-vdW": [5.5, 7.0, 8.0], "spread": [1.0, 0.8, 0.7]}, "log10_chance_that_a_colliding_molecule_reacts_before_it_leaves": {"r²SCAN+rVV10": [-10.1, -9.5, -9.1], "rev-vdW-DF2": [-12.3, -11.3, -10.6], "optB88-vdW": [-9.2, -8.8, -8.5], "spread": [3.1, 2.5, 2.1]}, "log10_rate_per_site_per_second_if_it_were_the_only_reaction": {"r²SCAN+rVV10": [-6.0, -5.5, -5.1], "rev-vdW-DF2": [-8.2, -7.2, -6.6], "optB88-vdW": [-5.1, -4.7, -4.5], "spread": [3.1, 2.5, 2.1]}}, {"equation": "HfCp(NMe₂)₃ → Hf(C₅H₅)(NMe₂)₂* + NMe₂*", "note": "By r²SCAN+rVV10 at 250 °C its product mostly falls back, so its rate rests on the assumed further step, and would be higher if that is quicker.", "vibrations": "estimated", "over_its_transition_state_from_the_bound_molecule": {"log10_prefactor_per_second_at_250_C": 10.6, "log10_rate_constant_per_second": {"r²SCAN+rVV10": [-14.0, -9.3, -6.1], "rev-vdW-DF2": [-14.7, -9.9, -6.6], "optB88-vdW": [-14.6, -9.8, -6.5], "spread": [0.7, 0.6, 0.5]}}, "log10_rate_per_site_per_second_if_it_were_the_only_reaction": {"r²SCAN+rVV10": [-19.4, -17.3, -17.2], "rev-vdW-DF2": [-21.9, -19.9, -19.4], "optB88-vdW": [-18.6, -17.2, -17.1], "spread": [3.3, 2.7, 2.3]}}, {"equation": "[C₆H₅S]* + HfCp(NMe₂)₃ → NMe₂* + [C₆H₅S]Hf(C₅H₅)(NMe₂)₂*, where the inhibitor's group is in square brackets", "note": "By r²SCAN+rVV10 at 350 °C its product mostly falls back, so its rate rests on the assumed further step, and would be higher if that is quicker.", "vibrations": "estimated", "over_its_transition_state_from_the_bound_molecule": {"log10_prefactor_per_second_at_250_C": 9.6, "log10_rate_constant_per_second": {"r²SCAN+rVV10": [-14.5, -9.9, -6.8], "rev-vdW-DF2": [-16.2, -11.3, -7.9], "optB88-vdW": [-16.0, -11.1, -7.8], "spread": [1.7, 1.4, 1.1]}}, "log10_rate_per_site_per_second_if_it_were_the_only_reaction": {"r²SCAN+rVV10": [-19.9, -17.3, -16.8], "rev-vdW-DF2": [-23.4, -20.2, -19.4], "optB88-vdW": [-20.0, -17.6, -17.3], "spread": [3.5, 2.9, 2.6]}}]}}, "on_the_layer_with_one_molecule_missing": {"the_layer_alone": {"room_above_the_roomiest_site_Å": 5.1, "work_function_eV": 4.11, "dipole_e_Å": 0.9}, "binding": {"doubts": ["Some of these results are doubtful; see the notes after them."], "value": {"quantity": "adsorption energy of the whole precursor, which is negative where it binds", "eV": {"r²SCAN+rVV10": -2.2, "optB88-vdW": -1.54, "rev-vdW-DF2": -1.49}, "agreement": "The slab's 3 methods with dispersion agree on the sign, and span 0.71 eV, or 32% of r²SCAN+rVV10's value."}, "held_by": "bonding of its Hf to the face's Ru and bonding of its N to the face's Ru", "shortest_distances_Å": {"its N to the face's Ru": 2.21, "its Hf to the face's Ru": 2.91}, "height_of_its_Hf_above_the_undisturbed_layer's_highest_heavy_atom_Å": 0.5, "bader_charge_of_the_bound_molecule_e": 0.02, "notes_on_the_results": {"doubts": ["The search moved inhibitors by up to 1.8 Å across the face, and the energies include that. No barrier to those moves was calculated, so the layer may block more than this shows."]}}, "reactions": [{"sort": "scission of one of its C–H bonds", "equation": "HfCp(NMe₂)₃ → C₁₁H₂₂HfN₃* + H*, by C–H scission", "outcome": "DFT converged a saddle.", "doubts": ["Some of these results are doubtful; see the notes after them."], "values": [{"quantity": "energy of the saddle, from the layer and the gas apart", "eV": {"r²SCAN+rVV10": -1.77, "optB88-vdW": -0.99, "rev-vdW-DF2": -1.07}, "agreement": "The slab's 3 methods with dispersion agree on the sign, and span 0.78 eV, or 44% of r²SCAN+rVV10's value."}, {"quantity": "barrier, from the bound precursor to the saddle", "eV": {"r²SCAN+rVV10": 0.43, "optB88-vdW": 0.55, "rev-vdW-DF2": 0.42}, "agreement": "The slab's 3 methods with dispersion span 0.13 eV, or 30% of r²SCAN+rVV10's value."}, {"quantity": "that top less the same reaction's on the clean face, each from its own reactants apart, in its own cell and at its own best site, which needn't be the same one", "eV": {"r²SCAN+rVV10": 1.29, "optB88-vdW": 1.19, "rev-vdW-DF2": 1.26}, "agreement": "The slab's 3 methods with dispersion agree on the sign, and span 0.10 eV, or 8% of r²SCAN+rVV10's value."}, {"quantity": "reaction energy with all the products on the surface, from the layer and the gas apart", "eV": {"r²SCAN+rVV10": -2.46, "optB88-vdW": -1.74, "rev-vdW-DF2": -1.8}, "agreement": "The slab's 3 methods with dispersion agree on the sign, and span 0.72 eV, or 29% of r²SCAN+rVV10's value."}], "states": [{"state": "the reaction's top", "energy_eV": -1.77, "lengths_Å": {"C145–H150": 1.48, "H150–Ru95": 1.68, "C145–Ru95": 2.31}, "height_of_its_Hf_above_the_undisturbed_layer's_highest_heavy_atom_Å": 0.5, "bonded_neighbours_Å": {"Ru95": "H150 1.68, C145 2.31, 9 Ru at 2.59 to 2.77", "C145": "H148 1.08, H149 1.10, N146 1.45, Ru95 2.31", "H150": "Ru95 1.68"}, "bader_charges_e": {"Ru95": 0.07, "C145": 0.2, "H150": -0.02}, "work_function_eV": 3.25, "dipole_e_Å": 1.62}, {"state": "the products on the surface", "energy_eV": -2.46, "lengths_Å": {"C145–H150": 2.63, "H150–Ru95": 1.81, "C145–Ru95": 2.14}, "height_of_its_Hf_above_the_undisturbed_layer's_highest_heavy_atom_Å": 0.6, "bonded_neighbours_Å": {"Ru95": "H150 1.81, C145 2.14, 9 Ru at 2.61 to 2.80", "C145": "H149 1.10, H148 1.10, N146 1.46, Ru95 2.14", "H150": "Ru95 1.81, Ru100 1.85, Ru99 1.90"}, "bader_charges_e": {"Ru95": 0.18, "C145": 0.16, "H150": -0.28}, "work_function_eV": 3.34, "dipole_e_Å": 1.55}], "positions_Å": {"the reaction's top": "Ru81 -2.65 3.11 12.49; Ru82 -5.44 3.10 12.45; Ru86 -4.08 5.53 12.45; Ru91 -5.45 7.79 12.24; Ru95 -2.68 7.75 12.33; Hf125 -4.17 4.24 15.02; C126 -5.30 3.69 17.40; C127 -5.32 5.09 17.21; C128 -3.98 5.55 17.24; C129 -3.15 4.43 17.41; C130 -3.96 3.27 17.49; H131 -6.16 3.06 17.47; H132 -6.21 5.69 17.14; H133 -3.66 6.58 17.18; H134 -2.08 4.46 17.52; H135 -3.63 2.26 17.64; C136 -7.20 3.34 14.94; N137 -5.84 2.93 14.62; C138 -5.65 1.56 15.08; H139 -7.48 3.06 15.97; H140 -7.93 2.79 14.30; H141 -7.35 4.40 14.81; H142 -4.63 1.23 14.89; H143 -6.31 0.86 14.52; H144 -5.88 1.44 16.15; C145 -3.15 7.30 14.55; N146 -4.21 6.33 14.48; C147 -5.46 6.98 14.84; H148 -2.18 6.86 14.72; H149 -3.33 8.03 15.36; H150 -3.52 8.41 13.63; H151 -5.39 7.42 15.85; H152 -6.31 6.29 14.82; H153 -5.76 7.85 14.20; C154 -1.12 4.32 14.89; N155 -2.23 3.40 14.72; C156 -1.86 2.20 15.48; H157 -0.17 3.90 14.49; H158 -0.93 4.57 15.94; H159 -1.29 5.29 14.37; H160 -1.70 2.44 16.54; H161 -2.62 1.42 15.39; H162 -0.94 1.79 15.08"}, "notes_on_the_results": {"doubts": ["Its saddle wasn't followed down to the reactants and the products.", "The search moved inhibitors by up to 1.7 Å across the face, and the energies include that. No barrier to those moves was calculated, so the layer may block more than this shows."]}}], "not_searched": ["No further reaction was searched, since in the learned potential the precursor reacts freely with the face itself."], "rates": {"celsius": [150, 250, 350], "gas_pressure_Pa": 10, "log10_collisions_with_a_site_per_second": [4.1, 4.1, 4.0], "the_whole_molecule": {"vibrations": "estimated", "entropy_of_adsorption_J_per_mol_K_at_250_C_and_1_bar": -321, "desorption": {"log10_prefactor_per_second_at_250_C": 24.6, "arrhenius_activation_energy_eV_at_250_C": {"r²SCAN+rVV10": 2.15, "rev-vdW-DF2": 1.44, "optB88-vdW": 1.48}, "log10_rate_constant_per_second": {"r²SCAN+rVV10": [-0.9, 4.0, 7.3], "rev-vdW-DF2": [7.5, 10.8, 13.0], "optB88-vdW": [6.9, 10.3, 12.6], "spread": [8.4, 6.8, 5.7]}}, "log10_share_of_sites_taken_if_it_did_not_react": {"r²SCAN+rVV10": [0.0, -0.3, -3.2], "rev-vdW-DF2": [-3.4, -6.7, -9.0], "optB88-vdW": [-2.8, -6.3, -8.6], "spread": [3.4, 6.4, 5.8]}}, "reactions": [{"equation": "HfCp(NMe₂)₃ → C₁₁H₂₂HfN₃* + H*, by C–H scission", "note": "By r²SCAN+rVV10 at 250 °C its H could return within a second, so its rate holds only if that H is carried off.", "vibrations": "estimated", "over_its_transition_state_from_the_bound_molecule": {"log10_prefactor_per_second_at_250_C": 13.1, "arrhenius_activation_energy_eV_at_250_C": {"r²SCAN+rVV10": 0.39, "rev-vdW-DF2": 0.37, "optB88-vdW": 0.5}, "log10_rate_constant_per_second": {"r²SCAN+rVV10": [8.6, 9.4, 10.0], "rev-vdW-DF2": [8.7, 9.5, 10.1], "optB88-vdW": [7.1, 8.3, 9.1], "spread": [1.6, 1.2, 1.0]}}, "log10_reverse_rate_constant_per_second": {"r²SCAN+rVV10": [4.4, 6.1, 7.2], "rev-vdW-DF2": [4.1, 5.8, 7.0], "optB88-vdW": [3.7, 5.5, 6.8], "spread": [0.7, 0.6, 0.4]}, "log10_chance_that_a_colliding_molecule_reacts_before_it_leaves": {"r²SCAN+rVV10": [0.0, 0.0, 0.0], "rev-vdW-DF2": [0.0, -1.3, -2.9], "optB88-vdW": [-0.2, -2.1, -3.6], "spread": [0.2, 2.1, 3.6]}, "log10_rate_per_site_per_second": {"r²SCAN+rVV10": [4.1, 4.1, 4.0], "rev-vdW-DF2": [4.1, 2.8, 1.2], "optB88-vdW": [3.9, 2.0, 0.5], "spread": [0.2, 2.1, 3.5]}}]}}, "run_times": ["annealing of the layer with the learned potential PET-MAD and D3(BJ), 2 runs (124 to 136 atoms): 266 to 357 s each on 16 vCPUs (AMD EPYC, Intel Xeon).", "search for the precursor's poses on the layer with the learned potential PET-MAD and D3(BJ), 2 runs (162 to 174 atoms): 847 to 1,078 s each on 16 vCPUs (AMD EPYC, Intel Xeon).", "search for the precursor's reaction in the layer with the learned potential PET-MAD and D3(BJ), 4 runs (162 to 174 atoms): 2,098 to 3,497 s each on 16 vCPUs (AMD EPYC, Intel Xeon).", "r²SCAN+rVV10 relaxation of a molecule in the DFT code, with the learned potential PET-MAD choosing the steps (38 atoms): 99 s on 16 vCPUs (AMD EPYC).", "r²SCAN+rVV10 single point of a molecule in the DFT code, with a search for lower electronic states (38 atoms): 65 s on 16 vCPUs (AMD EPYC).", "r²SCAN+rVV10 relaxation, with the learned potential PET-MAD choosing the steps, 19 runs (124 to 174 atoms): 81 to 1,985 s each on 16 vCPUs (AMD EPYC, Intel Xeon).", "anneals by molecular dynamics, and relaxations with a learned potential, and not DFT, 10 runs (162 to 174 atoms): 63 to 188 s each on one shared H100.", "r²SCAN+rVV10 single point, with a search for lower electronic states, 12 runs (124 to 174 atoms): 1,519 to 7,287 s each on 16 vCPUs (AMD EPYC, Intel Xeon).", "r²SCAN+rVV10 search for a saddle in the DFT code, with the learned potential PET-MAD choosing the steps, 8 runs (162 to 174 atoms): 666 to 1,174 s each on 16 vCPUs (AMD EPYC, Intel Xeon).", "rev-vdW-DF2 single point, with a search for lower electronic states, 12 runs (124 to 174 atoms): 907 to 3,372 s each on 16 vCPUs (AMD EPYC, Intel Xeon).", "optB88-vdW single point, with a search for lower electronic states, 12 runs (124 to 174 atoms): 563 to 3,668 s each on 16 vCPUs (AMD EPYC, Intel Xeon).", "rev-vdW-DF2 single point of a molecule in the DFT code, with a search for lower electronic states (38 atoms): 35 s on 16 vCPUs (AMD EPYC).", "optB88-vdW single point of a molecule in the DFT code, with a search for lower electronic states (38 atoms): 25 s on 16 vCPUs (AMD EPYC)."]}